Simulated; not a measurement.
{"formula": "TiTa4B6", "space_group": "Cmmm", "property": "relaxed structure and formation energy", "method": {"name": "r²SCAN", "program": "dft", "known_error": "On alloys and other crystals with few anions or none in our tests, it missed measured formation enthalpies by 0.05 eV per atom and volumes by 1.5% on average. Its competing phases and elements may have used one too. Put on one zero, their energies agreed within 0.13 meV per atom in nine of ten, but about one magnetic run in fifty ended in another state."}, "notes": ["A learned potential took the relaxation's first steps, and DFT finished it. No distortion of lower symmetry was looked for, except any that an order of spins or orbitals brings, so the crystal may be unstable against one.", "The values with spin–orbit coupling rest on a further run, with no atom moved. All the others leave it out.", "The hull is built from a list of measured and predicted phases of these elements, in the same method. Most of those were relaxed by a learned potential and then loosely by DFT, which in a few left the potential's cell as it was.", "In our tests the cohesive energies of 22 transition metals missed by 0.4 eV per atom on average, and a compound carries its elements' errors in proportion.", "The states at the Fermi level are averaged over about 0.1 eV.", "A label such as Ta1 counts that element's sites, in the structure's order.", "The formation energy is relative to ω-Ti (lower in r²SCAN than its usual form), bcc Ta and α-rhombohedral B.", "Our list of phases has no other structure of this formula, so none was compared."], "values": {"formation_energy_eV_per_atom": -0.936, "energy_above_hull_meV_per_atom": 12, "cohesive_energy_eV_per_atom": 7.63, "band_gap_eV": 0.0, "states_at_fermi_level_per_eV_per_atom": 0.18, "unenhanced_sommerfeld_coefficient_mJ_per_K2_per_mol_of_atoms": 0.43, "density_g_per_cm3": 12.02, "volume_Å3_per_atom": 10.51, "magnetic_order": "none", "formation_energy_with_spin_orbit_eV_per_atom": -0.939, "band_gap_with_spin_orbit_eV": 0.0, "states_at_fermi_level_with_spin_orbit_per_eV_per_atom": 0.18, "dimensions_of_bonding": 3, "is_polar": false, "nearest_neighbours_Å": {"B–B": 1.74, "Ta–B": 2.36, "Ti–B": 2.42}, "neighbours": {"Ti": "12 B (8 at 2.42 and 4 at 2.45 Å), 4 Ta at 3.00 Å and 4 Ti (2 at 3.12 and 2 at 3.28 Å)", "Ta1": "7 B (2 at 2.36, 4 at 2.38 and 1 at 2.57 Å), 8 Ta (4 at 2.90, 2 at 3.12 and 2 at 3.28 Å) and 2 Ti at 3.00 Å", "Ta2": "7 B (4 at 2.38, 2 at 2.42 and 1 at 2.56 Å) and 10 Ta at 2.90 to 3.28 Å", "B1": "2 B at 1.87 Å (113° apart) and 7 Ta (4 at 2.38, 2 at 2.42 and 1 at 2.57 Å)", "B2": "2 B at 1.83 Å (117° apart), 5 Ta (4 at 2.38 and 1 at 2.56 Å) and 2 Ti at 2.45 Å", "B3": "3 B (1 at 1.74 and 2 at 1.83 Å), 2 Ta at 2.36 Å and 4 Ti at 2.42 Å"}, "lowest_mixture_of_other_formulas": [{"formula": "TaB", "space_group": "Cmcm", "share_of_atoms": 0.727, "formation_energy_eV_per_atom": -0.884, "structure_is_from": "the Materials Project"}, {"formula": "TiB2", "space_group": "P6/mmm", "share_of_atoms": 0.273, "formation_energy_eV_per_atom": -1.115, "structure_is_from": "the Materials Project"}], "energy_above_that_mixture_meV_per_atom": 12}, "structure": {"cell": {"a": 3.121, "b": 22.604, "c": 3.276}, "sites": [["Ti", "2a", 0, 0, 0], ["Ta", "4i", 0, 0.3866, 0], ["Ta", "4j", 0, 0.1939, 0.5], ["B", "4i", 0, 0.2729, 0], ["B", "4j", 0, 0.0805, 0.5], ["B", "4j", 0, 0.4615, 0.5]], "relaxed_in": "r²SCAN", "before_relaxation": {"source": "a calculated one from the Open Quantum Materials Database", "space_group": "Cmmm", "cell": {"a": 3.128, "b": 22.702, "c": 3.291}, "sites": [["Ti", "2a", 0, 0, 0], ["Ta", "4i", 0, 0.3868, 0], ["Ta", "4j", 0, 0.1937, 0.5], ["B", "4i", 0, 0.2728, 0], ["B", "4j", 0, 0.0802, 0.5], ["B", "4j", 0, 0.4616, 0.5]]}}, "notes_on_the_results": {"notes": ["The relaxed crystal is itself among the listed phases, one from OQMD.", "No lower state came from starting with parallel or opposed spins."]}, "run_times": {"relaxation_and_ground_state": ["The learned potential PET-MAD, first guess at the structure, which DFT may not use (11 atoms): 15 s on 4 vCPUs (AMD EPYC).", "r²SCAN single point, 3 runs (11 atoms): from 9 s (100 k-points, spin-polarised) to 16 s (480 k-points, light settings) on 4 vCPUs (AMD EPYC), summing to 34 s.", "r²SCAN single point, 8 runs: from 8 s (11 atoms, 432 k-points, spin-polarised, light settings) to 36 s (22 atoms, 240 k-points, spin-polarised, light settings) on 16 vCPUs (AMD EPYC), summing to 1.9 min.", "r²SCAN relaxation, 2 runs (11 atoms): 11 s (495 k-points, 6 steps) and 14 s (960 k-points, 4 steps) on 16 vCPUs (AMD EPYC).", "r²SCAN single point with band energies (11 atoms, 560 k-points, bands at 429 k-points): 11 s on 16 vCPUs (AMD EPYC).", "r²SCAN single point with density of states (11 atoms, 243 k-points, 1,944-point k-mesh for the density of states): 8 s on 16 vCPUs (AMD EPYC).", "r²SCAN+SOC single point with density of states (11 atoms, 243 k-points, 1,944-point k-mesh for the density of states): 40 s on 16 vCPUs (AMD EPYC).", "Together these used 56 vCPU-minutes."]}}